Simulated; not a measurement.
{"formula": "AgCuO2", "space_group": "P6_3/mmc", "property": "refractive index and optical absorption", "method": {"name": "r²SCAN by independent particles, moved to HSE06's gap, without excitons, local fields, phonons or spin–orbit coupling", "program": "dft", "known_error": "We have no test on magnets, and in our tests on 54 other crystals with direct gaps over 1.2 eV, it missed the refractive index measured below the gap by 3% on average."}, "notes": ["HSE06 can hold up moments and open a false gap in a compound of more than divalent copper that is really a metal.", "The onsets share the error of HSE06's gap. In our tests on nine magnetic oxides of copper, HSE06's gap was always wider than the measured one, by 1.4 eV on average.", "Coordinates of k are in the reciprocal axes of the conventional cell.", "The remaining notes are on the crystal's structure and ground state.", "r²SCAN can choose the wrong magnetic order, or give one to a crystal that really has none."], "caution": "Some of these results are doubtful; see the notes after them.", "structure": {"cell": {"a": 2.962, "c": 12.311}, "sites": [["Ag", "2c", "1/3", "2/3", 0.25], ["Cu", "2a", 0, 0, 0], ["O", "4f", "1/3", "2/3", 0.0821]], "relaxed_in": "r²SCAN", "starting_structure": "a calculated one from the Alexandria database"}, "values": {"refractive_index_at_long_wavelengths": 3.03, "electronic_permittivity": 9.2, "refractive_index_at_589_nm": 3.73, "birefringence_at_long_wavelengths": 0.016, "birefringence_at_589_nm": 0.0, "abbe_number": null, "onset_of_direct_absorption_at_1_per_μm_eV": 2.42, "onset_above_band_gap_eV": 1.3, "onset_of_direct_absorption_at_10_per_μm_eV": 2.49, "direct_absorption_at_589_nm_per_μm": 0.11, "efficiency_of_an_ideal_solar_cell_0.5_μm_thick_by_direct_absorption_percent": 6.2}, "ground_state": {"method": "r²SCAN", "program": "dft", "energy_above_hull_meV_per_atom": 0, "magnetic_order": "antiferromagnetic"}, "notes_on_the_results": {"notes": ["Every transition is moved up by 1.41 eV, which makes the least direct gap 2.01 eV, as in HSE06. The band gap in HSE06 is 1.12 eV, and without phonons nothing is absorbed between the two.", "The transition across r²SCAN's least direct gap, at a point near k = (0.32, 0, 0.49), is forbidden or nearly so: its Kane energy 2|p|²/m is under 0.01 eV. The first transition at that point whose mean Kane energy is 1 eV or more lies 1.12 eV higher.", "Direct absorption that is under 1 per μm, but can still matter in a thick piece, begins at the least direct gap of 2.01 eV.", "The polarisations' onsets lie close together: their spread, from where one reaches 1 per μm to where all do, is 0.03 eV.", "Up to 9 eV, the mean ε₂, smoothed by 0.1 eV, has peaks of 19 at 3.1 eV and 11 at 6.2 eV.", "Light of 589 nm lies above the direct gap, so the index there is the real part of a complex one, which we haven't tested and which can change fast with the wavelength. The index rises by 1.6998 from 656 to 486 nm, for an Abbe number of 1.6, which doesn't count, since the crystal absorbs at or near those wavelengths.", "Sunlight (AM1.5G) offers 43.8 mA/cm² above the band gap of 1.12 eV, of which a film 500 nm thick on a mirror, with no reflection at its front, absorbs 8.6 by direct transitions. With only the radiative loss of a perfect absorber with that gap, a film's efficiency would be 6.2%. With so indirect a gap a real film also absorbs with a phonon's help, as silicon does, and could be far more efficient. That is as uncertain as the absorption near the edge.", "The shift exceeds the gap that it corrects, so the strength of the absorption near the edge is uncertain. Where that absorption is strong, the index is uncertain too, even at long wavelengths. In a magnet one shift for all transitions is crude, and those within an ion's own shell, which colour many such crystals, are missing.", "The remaining notes are on the crystal's structure and ground state.", "A non-collinear magnetic order, of which none was calculated, is likely to be lower.", "Without a U, the gap in r²SCAN of a compound with moments on an open d shell can be several times too narrow."]}, "run_times": {"this_property": ["HSE06 single point with band energies (8 atoms, 98 k-points, bands at 6 k-points, spin-polarised): 43 s on 16 vCPUs (Intel Xeon).", "r²SCAN single point with independent-particle optics (8 atoms, 1,600 k-points, 73 bands, k·p interpolation between the k-points, spin-polarised): 32 s on 16 vCPUs (Intel Xeon).", "r²SCAN single point with independent-particle optics (8 atoms, 1,600 k-points, 1 k-point for the optics, 11 empty bands, spin-polarised): 17 s on 16 vCPUs (AMD EPYC).", "Together these used 25 vCPU-minutes."]}}